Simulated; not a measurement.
{"formula": "Ga2O3", "space_group": "C2/m", "property": "point defect", "of": {"defect": "interstitial Cl"}, "method": {"name": "r²SCAN supercell at one k-point, searched from several starting structures in PBEsol, corrected for its size, and set against HSE06's band edges, with the energies of the states that are stable or nearly so from a larger supercell of 160 atoms", "program": "VASP 6.6.1, with our DFT code for the band edges and the permittivity, and pydefect 0.10.1 for the correction", "known_error": "This sort of defect wasn't checked systematically, but donors' levels deeper than 0.1 eV were 0.4 eV from measured ones on average, and anion vacancies' 0.6 eV; formation energies were 0.5 eV off for Schottky and Frenkel pairs, nearly all in halides, and a like calculation of neutral oxygen vacancies was 0.8 eV off; those tests had no larger supercell."}, "notes": ["Charges from +1 to −1 were calculated, in a supercell of 80 atoms whose images lie 9.5 Å apart. There, at one mean-value k-point, away from Γ, VASP relaxed 23 defect structures with PBEsol, and then, with r²SCAN, the best at each charge that the defect held. A relaxation stops, often at its first step in the second functional, once it is predicted to gain under 4 meV more in the first or 8 meV in the second, and that gain is counted. One that runs out of steps may have up to 50 meV left. The size correction (after Kumagai and Oba) uses a static permittivity of 10.0 to 12.4 by axis.", "Cl₂ is taken as no richer than at 1000 K and 1 bar, and all else is at 0 K.", "The remaining notes are on the crystal's structure and ground state.", "The gap in r²SCAN is typically 20 to 30% too narrow, by our tests."], "structure": {"cell": {"a": 12.255, "b": 3.039, "c": 5.808, "beta": 103.81}, "sites": [["Ga", "4i", 0.0905, 0, 0.2948], ["Ga", "4i", 0.3413, 0, 0.1855], ["O", "4i", 0.1642, 0, 0.6092], ["O", "4i", 0.1733, 0, 0.0635], ["O", "4i", 0.4963, 0, 0.7562]], "relaxed_in": "r²SCAN", "starting_structure": "a measured one from the Crystallography Open Database"}, "values": {"host_band_gap_eV": 4.18, "stable_charges": [1, -1], "transition_levels": [{"charges": "+1/-1", "above_valence_band_eV": 2.79, "below_conduction_band_eV": 1.39}], "formation_energy_with_fermi_level_at_valence_band_top_eV": {"+1": 3.11, "0": 6.3, "-1": 8.68}, "formation_energy_with_fermi_level_in_mid_gap_eV": 5.2, "growth_for_these_energies": {"favours_the_defect": "most", "chemical_potentials_from_elements_at_0_K_eV": {"Cl": -1.2}, "in_equilibrium_with": ["Cl₂ gas at 1000 K and 1 bar"]}, "capture_of_a_carrier": {"charge_before": -1, "captures": "hole", "zero_phonon_line_eV": 2.38, "relaxation_energy_eV": 1.22, "mean_phonon_energy_meV": 41, "huang_rhys_factor": 29.4, "classical_barrier_to_nonradiative_capture_eV": 0.28, "emission_peak_if_radiative_eV": 1.16, "emission_width_at_300_K_eV": 0.65}}, "ground_state": {"method": "r²SCAN", "program": "our DFT code", "energy_above_hull_meV_per_atom": 0, "magnetic_order": "none"}, "notes_on_the_results": {"notes": ["Aligned by the mean electrostatic potential, HSE06's valence-band top lies 0.85 eV below r²SCAN's, and its conduction-band bottom 0.33 eV above r²SCAN's, whose gap is 3.00 eV with the supercell's settings. Unless it is said below, a deep level stays put while those edges move, so its depth changes by that edge's shift.", "With r²SCAN, VASP also relaxed the states that are stable or nearly so in a larger supercell, of 160 atoms whose images lie 12.2 Å apart, and corrected them likewise. That changed their energies by 0.00 eV at +1, −0.05 eV at 0 and −0.10 eV at −1. The results include those changes, while the structures, the relaxation that follows a capture and any other state's energy are the first cell's. Counting from the valence-band top, the first cell alone gave (+1/−1) at 2.84 eV.", "The level (+1/−1) takes more than one electron at once (negative U), and there the charge 0 lies 0.41 eV higher.", "At a charge of −1, it has 5 O at 2.35 to 2.67 Å and 6 Ga at 2.36 to 2.82 Å, and one O atom has moved 1.2 Å away from it. At a charge of +1, it has 2 O at 1.87 Å.", "From its element at 0 K, whatever else that would form, it costs 1.20 eV less.", "At a charge of −1 the defect can capture a hole from the valence-band top, which frees 2.38 eV. The atoms then move, by 5.2 amu^½ Å in mass-weighted distance, and give 1.22 eV to phonons, so the emission peaks at 1.16 eV. Of that relaxation, 0.32 eV is the correction for the cell's size, mostly for the ions' polarisation beyond it. The motion and its forces are only those within the cell. By the forces that set off that motion, the phonons' mean energy is 41 meV, and so the Huang–Rhys factor is 29. That makes the band 0.53 eV wide at half its height in the cold, and 0.65 eV at 300 K. The two states' parabolas cross 0.28 eV up, which is the classical barrier to capture without light. Any error in HSE06's gap passes into these energies. This capture is at the level (0/−1), 2.38 eV above the valence-band top and 1.80 eV below the conduction-band bottom. That isn't among the levels above, since the state at a charge of 0 misses being stable by 0.41 eV where it comes nearest. In that state, with one unpaired electron and 88% of the atoms' spin on one Cl and two O, it has 3 O at 2.20 to 2.65 Å and 3 Ga at 2.34 to 2.58 Å, and one O atom has moved 0.9 Å away from it. Stiff modes rule the phonons' mean energy, so the Huang–Rhys factor is a lower bound. The hole is taken from its band's edge, though by this method it first traps itself in this crystal, by 0.67 eV, which would lower the zero-phonon line by as much. In our tests in GaN, this method's emission peaks were 0.15 to 0.9 eV too low.", "Each charge's spin was chosen at a k-point that splits degenerate levels, and in PBEsol unless another came close there, so a higher one may be the true one. Only its likeliest places were calculated, so a lower one may have been missed. Only the nearest neighbours are listed, so longer bonds may be left out. HSE06 often makes so wide a gap too narrow, by a few tenths of an eV or, in the widest, by over 2 eV, so levels may lie further from one edge or both than is given, and one just inside the true gap may be missed. The edges' error also passes into the formation energies of charged states, and of those with a shallow or localised carrier.", "The functionals r²SCAN and HSE06 agree that this defect can turn positive (a donor level) or negative (an acceptor level), and that it is stable at a charge of +1 and −1. A level counts here however deep it is, and needn't dope the crystal. The one level that can be compared is (+1/−1): r²SCAN and HSE06 put it 67% and 67% of the way up their gaps, and differ by under 1% of the gap. These results aren't independent: the hybrid starts from r²SCAN's structures and spins and tries no other charge, and r²SCAN takes HSE06's band edges. The defect wasn't calculated in DD-RSH-CAM.", "Across a series of dopants between the atoms in this crystal, r²SCAN, HSE06 and DD-RSH-CAM mostly agree on the trend of the levels that all three give as values. Among 9 dopants, 30 pairs of those levels have the same charges and lie at least 5% of the gap apart in some functional, and all three put 28 of these pairs in the same order. That leaves out any level that one of them doesn't settle, on which they may agree less. On whether a dopant can turn positive, negative, both or neither anywhere in the gap, they agree for 9 of the 9 whose stable charges all three give."]}, "run_times": {"this_property": ["Our DFT code, r²SCAN single point (10 atoms, 96 k-points): 14 s on 4 vCPUs (Intel Xeon).", "Our DFT code, HSE06 single point with band energies (10 atoms, 72 k-points, bands at 5 k-points): 32 s on 16 vCPUs (Intel Xeon).", "Our DFT code, r²SCAN single point with band energies (10 atoms, 200 k-points, bands at 4 k-points): 5 s on 4 vCPUs (Intel Xeon).", "Our DFT code, r²SCAN DFPT Γ-point phonons, permittivity and Born charges with their ground state (10 atoms, 96 k-points, further k-points of its own for the field's response): 20 s on 16 vCPUs (Intel Xeon).", "pydefect, finite-size charge corrections, 26 runs: 2 to 3 s each on 4 vCPUs (AMD EPYC), summing to 54 s.", "Its runs, timed or not, include those on the perfect crystal, and any on an element, but not those behind its hull of competing phases."]}}